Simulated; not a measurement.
{"formula": "LaOCl", "space_group": "P4/nmm", "property": "Seebeck coefficient against doping and temperature", "of": {"carriers": "holes"}, "method": {"name": "Boltzmann equation at a constant relaxation time, on r²SCAN's bands with spin–orbit coupling", "program": "The DFT code and BoltzTraP2 26.3.1", "known_error": "In our only tests with gaps over 1 eV in r²SCAN, on three oxides and TiCoSb, whose gaps reach 2.2 eV, it fell short of all 14 measured coefficients, typically by a third."}, "notes": ["BoltzTraP2 interpolated the bands from 155 k-points that symmetry leaves distinct, and misses further points near the edges by about 1 meV.", "Each mass is that of one parabolic band with as many holes and the same conductivity or Seebeck coefficient.", "The values without an axis are for grains of all orientations side by side.", "While one sign of carrier conducts, the coefficient depends on how the relaxation time changes with energy, and not on its length. The second set of values has scattering in proportion to the density of states, which in doped crystals missed measurements by more, nearly always falling short, and sometimes had the wrong sign.", "Doping only moves the Fermi level in the static crystal's bands, which is crude at 10²¹ per cm³. Phonon drag and polarons are left out, and whether the crystal can be so doped or so heated isn't calculated.", "The remaining notes are on the crystal's structure and ground state.", "The gap in r²SCAN is typically 20 to 30% too narrow, by our tests."], "caution": "Some of these results are doubtful; see the notes after them.", "structure": {"origin_choice": 2, "cell": {"a": 4.119, "c": 6.947}, "sites": [["La", "2c", 0.25, 0.25, 0.1744], ["O", "2a", 0.75, 0.25, 0], ["Cl", "2c", 0.25, 0.25, 0.6317]], "relaxed_in": "r²SCAN", "starting_structure": "a measured one from the Crystallography Open Database"}, "values": {"net_doping_per_cm3": [1e+18, 1e+19, 1e+20, 1e+21], "seebeck_coefficient_microvolt_per_K": {"300 K": [724, 526, 336, 166], "600 K": [824, 626, 429, 236], "900 K": [865, 667, 468, 272]}, "seebeck_coefficient_with_scattering_by_density_of_states_microvolt_per_K": {"300 K": [553, 356, 175, 78], "600 K": [728, 531, 337, 173], "900 K": [807, 609, 412, 226]}, "seebeck_coefficient_by_axis_microvolt_per_K": {"a": {"300 K": [726, 529, 339, 172], "600 K": [831, 632, 435, 242], "900 K": [867, 669, 470, 273]}, "c": {"300 K": [715, 517, 324, 142], "600 K": [796, 597, 400, 205], "900 K": [854, 655, 458, 264]}}, "conductivity_over_relaxation_time_1e18_per_ohm_m_s": {"300 K": [0.012, 0.12, 1.1, 10], "600 K": [0.0087, 0.087, 0.86, 8.2], "900 K": [0.0074, 0.074, 0.74, 7.2]}, "conductivity_over_relaxation_time_by_axis_1e18_per_ohm_m_s": {"a": {"300 K": [0.014, 0.14, 1.4, 12], "600 K": [0.011, 0.11, 1.1, 10], "900 K": [0.0094, 0.094, 0.94, 9.1]}, "c": {"300 K": [0.0074, 0.074, 0.73, 6.2], "600 K": [0.0046, 0.046, 0.46, 4.1], "900 K": [0.0036, 0.035, 0.35, 3.3]}}, "fermi_level_below_the_valence_band_top_eV": {"300 K": [-0.13, -0.07, -0.01, 0.06], "600 K": [-0.35, -0.23, -0.11, 0.02], "900 K": [-0.59, -0.41, -0.23, -0.04]}, "conductivity_mass_in_electron_masses": {"300 K": [2.4, 2.4, 2.5, 2.8], "600 K": [3.2, 3.2, 3.3, 3.4], "900 K": [3.8, 3.8, 3.8, 3.9]}, "seebeck_mass_in_electron_masses": {"300 K": [5.9, 6.0, 6.3, 7.1], "600 K": [6.5, 6.5, 6.5, 6.5], "900 K": [5.9, 5.9, 5.9, 5.8]}, "highest_power_factor_over_relaxation_time_1e10_W_per_m_K2_s": {"300 K": 27, "600 K": 46, "900 K": 53}, "doping_at_that_power_factor_per_cm3": {"300 K": 1e+21, "600 K": 1e+21, "900 K": 1e+21}, "seebeck_coefficient_at_that_power_factor_microvolt_per_K": {"300 K": 166, "600 K": 236, "900 K": 272}, "gap_of_these_bands_eV": 4.52}, "ground_state": {"method": "r²SCAN", "program": "dft", "energy_above_hull_meV_per_atom": 0, "magnetic_order": "none"}, "notes_on_the_results": {"notes": ["The bands have a gap of 4.52 eV, against a gap of 4.56 eV without spin–orbit coupling. r²SCAN puts empty f bands too low and filled ones too high, so these results would be unreliable if the narrow f bands of La lay near a band edge, which this calculation doesn't tell.", "Within 0.3 eV of their top, the valence bands have maxima at Γ (one valley), at a point near k = (0.23, 0, 0.5) (4 valleys, 0.04 eV lower), at Γ (one valley, 0.09 eV lower) and at a point near k = (0.29, 0, 0.5) (4 valleys, 0.29 eV lower). Here k is in the reciprocal axes of the conventional cell. Valleys with a barrier of under 15 meV between them count as one.", "The highest power factor is sought among the dopings of 10¹⁷ to 10²¹ per cm³ that give the coefficient the carriers' own sign, and leave the Fermi level within 0.5 eV of the gap. At 300, 600 and 900 K it is still rising at one of those limits."]}, "run_times": {"this_property": ["r²SCAN+SOC single point with band energies, 2 runs (6 atoms, 72 k-points): 11 s (bands at 50 k-points) and 13 s (bands at 130 k-points) on 16 vCPUs (Intel Xeon).", "r²SCAN+SOC single point with band energies (6 atoms, 72 k-points, bands at 3 k-points): 12 s on 4 vCPUs (Intel Xeon).", "BoltzTraP2, band interpolation and Boltzmann transport (6 atoms, 13 bands, 155 irreducible k-points): 9 s on 4 vCPUs (AMD EPYC).", "BoltzTraP2, band interpolation and search for valleys (6 atoms, 13 bands, 155 irreducible k-points): 3 s on 4 vCPUs (AMD EPYC).", "Together these used 8.0 vCPU-minutes."]}}